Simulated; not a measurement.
{"formula": "UNpMnFe", "space_group": "F-43m", "property": "relaxed structure and formation energy", "method": {"name": "r²SCAN", "program": "dft", "known_error": "On compounds of Pa to Cm in our tests, with or without rVV10, it missed over 50 measured formation enthalpies by 0.07 to 0.08 eV per atom and 147 volumes by 2.2% on average."}, "notes": ["A learned potential took the relaxation's first steps, and DFT finished it. No distortion of lower symmetry was looked for, except any that an order of spins or orbitals brings, so the crystal may be unstable against one.", "The values with spin–orbit coupling rest on a further run, with no atom moved and the spins started along c. All the others leave it out. With Pa to Cm we haven't tested the coupling's effect on the formation energy against measurement, and it can differ much between functionals and between programs.", "The hull is built from a list of measured and predicted phases of these elements, in the same method. Most of those were relaxed by a learned potential and then loosely by DFT, which in a few left the potential's cell as it was.", "In our tests the cohesive energies of 22 transition metals missed by 0.4 eV per atom on average, and a compound carries its elements' errors in proportion.", "In our tests the cohesive energies of Th to Cm missed by up to 1 eV per atom.", "The states at the Fermi level are averaged over about 0.1 eV.", "Our list of phases has no other structure of this formula, so none was compared.", "r²SCAN puts the magnetic metals Cr, Fe and Co too low in energy beside many of their compounds, so one that has been made can seem unstable, most of all where that element is among its competing phases. In our tests, the formation energies of CoSb, Co₂P, Zr₂Co, HfCo₂, FeGe, FeSi and Cr₃Si lay about 0.1 to 0.2 eV per atom above measured ones, but those of Pt's alloys with Cr or Fe (CrPt₃, FePt, FePt₃ and Fe₃Pt) lay about as far below.", "A partly filled 5f shell has several states in r²SCAN, and a calculation can end in one that is up to 0.1 eV per atom above the lowest, with another gap and another ranking of the magnetic orders. In our tests, r²SCAN's volumes for metals with moments on uranium, plutonium or americium ran from 6% too small to 15% too large.", "The moments on uranium and neptunium are the spins alone, without the orbital moment, which opposes the spin and is usually as large or larger. The real moments on uranium and neptunium, and their order, may be quite different, and in many such metals they vanish.", "Uranium and neptunium have no stable isotopes, so this crystal is radioactive.", "DFT can miss strong correlation in the 5f bands of uranium and neptunium, so the real states at the Fermi level may be quite different.", "r²SCAN can give a metal moments that are too large, or that the real one lacks, and can choose the wrong order."], "values": {"formation_energy_eV_per_atom": -0.061, "energy_above_hull_meV_per_atom": 0, "cohesive_energy_eV_per_atom": 4.49, "band_gap_eV": 0.0, "states_at_fermi_level_per_eV_per_atom": 1.08, "unenhanced_sommerfeld_coefficient_mJ_per_K2_per_mol_of_atoms": 2.54, "density_g_per_cm3": 14.91, "volume_Å3_per_atom": 16.31, "magnetic_order": "ferrimagnetic", "kind_of_order_is_decided_in_this_method": true, "net_moment_μB_per_formula_unit": 0.01, "formation_energy_with_spin_orbit_eV_per_atom": -0.059, "band_gap_with_spin_orbit_eV": 0.0, "states_at_fermi_level_with_spin_orbit_per_eV_per_atom": 1.13, "dimensions_of_bonding": 3, "is_polar": false, "nearest_neighbours_Å": {"Np–Fe": 2.77, "U–Mn": 2.77, "U–Np": 2.77}, "neighbours": {"U": "4 Np at 2.77 Å, 4 Mn at 2.77 Å and 6 Fe at 3.19 Å", "Np": "4 Fe at 2.77 Å, 4 U at 2.77 Å and 6 Mn at 3.19 Å", "Mn": "4 U at 2.77 Å, 4 Fe at 2.77 Å and 6 Np at 3.19 Å", "Fe": "4 Np at 2.77 Å, 4 Mn at 2.77 Å and 6 U at 3.19 Å"}, "lowest_mixture_of_other_formulas": [{"formula": "UMn", "space_group": "Fd-3m", "share_of_atoms": 0.5, "formation_energy_eV_per_atom": -0.112, "structure_is_from": "Alexandria"}, {"formula": "Fe", "share_of_atoms": 0.25}, {"formula": "Np", "share_of_atoms": 0.25}], "energy_above_that_mixture_meV_per_atom": -5}, "structure": {"cell": {"a": 6.39}, "sites": [["U", "4a", 0, 0, 0], ["Np", "4c", 0.25, 0.25, 0.25], ["Mn", "4d", 0.75, 0.75, 0.75], ["Fe", "4b", 0.5, 0.5, 0.5]], "relaxed_in": "r²SCAN", "before_relaxation": {"source": "a calculated one from the Alexandria database", "left_out_as_compressed": true, "compared_with": "the relaxed cell, which is over 3% larger"}}, "notes_on_the_results": {"notes": ["The formation energy is relative to α-U, α-Np, antiferromagnetic δ-Mn (lower in r²SCAN than its usual form) and ferromagnetic bcc Fe."]}, "run_times": {"relaxation_and_ground_state": ["The learned potential PET-OMat, first guess at the structure, which DFT may not use (4 atoms): 11 s on 4 vCPUs (Intel Xeon).", "r²SCAN single point, 33 runs: from 10 s (4 atoms, 8×8×8 k-mesh, light settings) to 3.9 min (8 atoms, 256 k-points, spin-polarised, light settings) on 4 vCPUs (Intel Xeon), summing to 26 min.", "r²SCAN single point (8 atoms, 256 k-points, spin-polarised, light settings): 41 s on 16 vCPUs (Intel Xeon).", "r²SCAN relaxation, 4 runs (4 atoms, spin-polarised): from 1.8 min (9×9×9 k-mesh, 5 steps) to 4.2 min (8×8×8 k-mesh, 7 steps) on 4 vCPUs (Intel Xeon), summing to 12 min.", "r²SCAN relaxation, 5 runs (spin-polarised): from 46 s (4 atoms, 15×15×15 k-mesh, 2 steps) to 3.2 min (8 atoms, 294 k-points, 9 steps) on 16 vCPUs (Intel Xeon), summing to 8.8 min.", "r²SCAN single point with band energies, 3 runs (4 atoms, 15×15×15 k-mesh, spin-polarised): from 2.4 min (bands at 11 k-points) to 3.4 min (bands at 132 k-points) on 4 vCPUs (Intel Xeon), summing to 8.4 min.", "r²SCAN single point with density of states (4 atoms, 13×13×13 k-mesh, spin-polarised): 2.0 min on 4 vCPUs (Intel Xeon).", "r²SCAN+SOC single point with density of states (4 atoms, 13×13×13 k-mesh): 4.2 min on 16 vCPUs (Intel Xeon).", "Together these used 6.9 vCPU-hours."]}}